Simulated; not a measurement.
{"formula": "ZrIr3B4", "space_group": "P6_3/m", "property": "phonon spectrum", "method": {"name": "harmonic phonons by finite displacements in r²SCAN", "program": "The DFT code for the forces and phonopy 4.13 for the interpolation, with our own scripts for the force constants and sums", "known_error": "In our tests on crystals that r²SCAN makes metals without moments, the entropy at 298 K was typically 2% from the measured one and at worst 13% too low (13 crystals), the highest optical frequency at Γ, without any longitudinal shift, typically 4% and at worst 14% (14), and the zone's boundary wasn't tested."}, "notes": ["The force constants are from frozen waves at 6 distinct wavevectors, on a superlattice that is at least 14 Å across.", "The electrons are smeared by 0.15 eV, which weakens any anomaly that comes from the Fermi surface.", "The sums over the modes are given whether or not the crystal survives to each temperature, and leave out anharmonicity, thermal expansion and the electrons' part.", "The k-points can move a metal's low modes far: in our tests a denser mesh raised one by half in one metal, and made a large imaginary one real in another.", "An instability that the Fermi surface causes between the calculated wavevectors could be missed, as could a weak one to a uniform strain.", "The Debye temperature is that of a Debye spectrum with the same mean frequency, and can lie far from the usual one, which rests on the sound waves.", "The dispersion's lines are in the reciprocal axes of the conventional cell, and run from Γ up to the wave that doubles the primitive cell. A point with * is interpolated, which is least sure for the lowest branches, and can make a real mode imaginary.", "The values leave out spin–orbit coupling."], "values": {"has_imaginary_modes": false, "highest_frequency_cm-1": 839, "optical_frequencies_at_gamma_cm-1": [95, 95, 114, 116, 119, 119, 127, 133, 133, 143, 143, 159, 165, 165, 172, 176, 181, 193, 193, 214, 214, 279, 279, 293, 323, 323, 501, 501, 504, 504, 504, 509, 529, 529, 529, 529, 530, 580, 598, 608, 608, 615, 658, 658, 839], "frequencies_at_zone_boundary_cm-1": {"M": [62, 68, 77, 82, 97, 102, 104, 110, 116, 121, 133, 136, 144, 147, 160, 162, 167, 171, 173, 174, 192, 201, 211, 216, 276, 280, 294, 331, 346, 497, 502, 502, 503, 505, 506, 513, 519, 524, 536, 556, 567, 600, 601, 608, 626, 633, 647, 835], "L": [94, 94, 107, 107, 116, 116, 129, 129, 132, 132, 140, 140, 157, 157, 170, 170, 175, 175, 191, 191, 198, 198, 215, 215, 286, 286, 296, 296, 500, 500, 507, 507, 519, 519, 520, 520, 532, 532, 549, 549, 554, 554, 597, 597, 606, 606, 614, 614], "A": [98, 98, 98, 98, 114, 114, 124, 124, 124, 124, 143, 143, 160, 160, 160, 160, 169, 169, 199, 199, 199, 199, 208, 208, 282, 282, 282, 282, 499, 499, 499, 499, 521, 521, 527, 527, 527, 527, 539, 539, 554, 554, 593, 593, 617, 617, 617, 617]}, "dispersion_cm-1": {"(ζ, 0, 0)": {"ζ = 0": [0, 0, 0, 95, 95, 114, 116, 119, 119, 127, 133, 133, 143, 143, 159, 165, 165, 172, 176, 181, 193, 193, 214, 214, 279, 279, 293, 323, 323, 501, 501, 504, 505, 505, 509, 529, 529, 529, 529, 530, 580, 598, 607, 607, 615, 658, 658, 839], "ζ = 1/4*": [37, 39, 68, 90, 96, 102, 109, 111, 118, 132, 133, 136, 141, 144, 162, 162, 166, 168, 175, 179, 193, 198, 212, 215, 278, 280, 294, 327, 335, 499, 501, 503, 505, 505, 507, 516, 523, 527, 534, 546, 575, 598, 603, 607, 621, 647, 653, 837], "ζ = 1/2": [62, 68, 77, 82, 97, 102, 104, 110, 116, 121, 133, 136, 144, 147, 160, 162, 167, 171, 173, 174, 192, 201, 211, 216, 276, 280, 294, 331, 346, 497, 502, 502, 503, 505, 506, 513, 519, 524, 536, 556, 567, 600, 601, 608, 626, 633, 647, 835]}, "(ζ, ζ, 0)": {"ζ = 0": [0, 0, 0, 95, 95, 114, 116, 119, 119, 127, 133, 133, 143, 143, 159, 165, 165, 172, 176, 181, 193, 193, 214, 214, 279, 279, 293, 323, 323, 501, 501, 504, 505, 505, 509, 529, 529, 529, 529, 530, 580, 598, 607, 607, 615, 658, 658, 839], "ζ = 1/3*": [68, 79, 79, 84, 84, 91, 110, 110, 119, 127, 127, 136, 137, 156, 156, 165, 165, 171, 171, 175, 195, 203, 203, 220, 278, 278, 294, 340, 340, 499, 499, 502, 504, 505, 505, 513, 523, 523, 532, 563, 563, 602, 602, 604, 630, 636, 636, 835], "ζ = 1/2": [62, 68, 77, 82, 97, 102, 104, 110, 116, 121, 133, 136, 144, 147, 160, 162, 167, 171, 173, 174, 192, 201, 211, 216, 276, 280, 294, 331, 346, 497, 502, 502, 503, 505, 506, 513, 519, 524, 536, 556, 567, 600, 601, 608, 626, 633, 647, 835]}, "(0, 0, ζ)": {"ζ = 0": [0, 0, 0, 95, 95, 114, 116, 119, 119, 127, 133, 133, 143, 143, 159, 165, 165, 172, 176, 181, 193, 193, 214, 214, 279, 279, 293, 323, 323, 501, 501, 504, 505, 505, 509, 529, 529, 529, 529, 530, 580, 598, 607, 607, 615, 658, 658, 839], "ζ = 1/4": [66, 66, 108, 111, 118, 118, 118, 118, 128, 130, 130, 141, 145, 145, 146, 155, 158, 158, 184, 192, 192, 195, 207, 207, 276, 276, 303, 303, 370, 503, 503, 509, 509, 512, 521, 521, 526, 526, 526, 535, 568, 596, 602, 607, 607, 637, 637, 735], "ζ = 1/2": [98, 98, 98, 98, 114, 114, 124, 124, 124, 124, 143, 143, 160, 160, 160, 160, 169, 169, 199, 199, 199, 199, 208, 208, 282, 282, 282, 282, 499, 499, 499, 499, 521, 521, 527, 527, 527, 527, 539, 539, 554, 554, 593, 593, 617, 617, 617, 617]}}, "density_of_states": {"bin_width_cm-1": 50, "percent_of_modes": [1, 6, 21, 17, 5, 6, 4, 0, 0, 1, 21, 6, 10, 1, 0, 0, 1]}, "mean_frequency_cm-1": 327, "mean_frequency_by_element_cm-1": {"Zr": 197, "Ir": 140, "B": 500}, "debye_temperature_of_the_mean_frequency_K": 627, "widest_gap_cm-1": 50, "branch_groups": [{"branches": 24, "range_cm-1": [0, 220], "kinetic_energy_percent": {"Ir": 73, "Zr": 24}}, {"branches": 24, "range_cm-1": [270, 839], "kinetic_energy_percent": {"B": 97}}], "zero_point_energy_meV_per_atom": 60.8, "vibrational_free_energy_meV_per_atom": {"50 K": 61, "100 K": 59, "200 K": 47, "298 K": 28, "600 K": -67, "1000 K": -250}, "vibrational_entropy_J_per_K_mol_atoms": {"50 K": 1.6, "100 K": 6.3, "200 K": 15.1, "298 K": 22.3, "600 K": 37.5, "1000 K": 49.7}, "isochoric_heat_capacity_J_per_K_mol_atoms": {"50 K": 4.0, "100 K": 9.6, "200 K": 16.1, "298 K": 19.7, "600 K": 23.3, "1000 K": 24.3}, "isochoric_specific_heat_at_298_K_J_per_g_K": 0.221, "mean_on_site_force_constant_N_per_m": {"Zr": 232, "Ir": 272, "B": 170}, "rms_displacement_along_one_axis_at_298_K_Å": {"Zr": 0.055, "Ir": 0.055, "B": 0.077}, "rms_displacement_along_one_axis_at_0_K_Å": {"Zr": 0.032, "Ir": 0.027, "B": 0.06}, "rms_displacement_by_axis_at_298_K_Å": {"Zr": {"c": 0.055, "perpendicular to c": 0.054}, "Ir": {"c": 0.054, "perpendicular to c": 0.055}, "B": {"c": 0.075, "perpendicular to c": 0.077}}}, "structure": {"cell": {"a": 7.585, "c": 3.527}, "sites": [["Zr", "2c", "1/3", "2/3", 0.25], ["Ir", "6h", 0.3309, 0.074, 0.25], ["B", "2b", 0, 0, 0], ["B", "6h", 0.4474, 0.3967, 0.25]], "relaxed_in": "r²SCAN", "starting_structure": "a calculated one from the Materials Project"}, "ground_state": {"method": "r²SCAN", "program": "dft", "energy_above_hull_meV_per_atom": 4, "magnetic_order": "none"}, "notes_on_the_results": {"notes": ["The zone's boundary is listed only where a wave doubles the cell. The softest mode there has 91% of its kinetic energy on Ir, and moves the atoms mostly along c."]}, "run_times": {"this_property": ["r²SCAN single point, 62 runs: from 13 s (16 atoms, 768 k-points) to 5.8 min (64 atoms, 192 k-points) on 16 vCPUs, summing to 2.3 h.", "phonopy, phonon spectrum and thermal properties from given force constants (16 atoms): 6 s on 4 vCPUs (AMD EPYC).", "phonopy, phonon density of states from given force constants (16 atoms): 4 s on 4 vCPUs (AMD EPYC).", "phonopy, phonon dispersion from given force constants (16 atoms): 4 s on 4 vCPUs (AMD EPYC).", "Together these used 36 vCPU-hours."]}}